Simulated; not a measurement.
{"formula": "C11H17CdCl2N3", "space_group": "P-1", "property": "orbital make-up of the electronic states", "method": {"name": "r²SCAN+rVV10, with Löwdin's projections of the states", "program": "our DFT code", "known_error": "In our tests on 61 crystals, our DFT code and VASP agreed within 0.05 eV on a centre and 1 point on a share nine times in ten, but another choice of orbitals often changes a share by 10 to 60% of itself, and typically moves a centre by 0.1 eV, or by 0.3 for an early metal's d and 0.7 for a metal's p."}, "notes": ["Our DFT code projects the states on free atoms' orbitals, made orthogonal by Löwdin's method, and our own script averages over energy, so counts and shares are approximate.", "A shell's centre is the mean energy of the middle 80% of its filled states, over all its element's atoms, and its marks are the means around their 10% and 90% points. Its count includes its share of the bonds, so a formally empty shell has one too.", "What a shell has below the lowest energy that is counted, as in the 2s bands of N, O and F, is left out, so its count can be short.", "In our tests against measurement (in arXiv:1505.05245 and arXiv:2007.11150), r²SCAN put the d states of Zn and Cd 1.6 to 3.2 eV too high.", "Energies are from the valence-band top, and states are counted down to −12 eV, or −17 for Cd 4d. A shell may have gaps between its marks, so its centre is a mean and needn't be a level. Weight in a distant band can pull a mark far out, and the centre too.", "The shares of the highest filled and the lowest empty state are means over any states that are degenerate with them. Those within 0.3 eV can differ, since a flatter band nearby can outweigh that state.", "The rest of the states lies in shells that aren't named, such as most elements' outer s, or in no orbital, as between the atoms. Most metals' empty p shells aren't projected on, so their neighbours' counts and shares take in part of that weight.", "The remaining notes are on the crystal's structure and ground state.", "In a crystal of molecules, the gap in r²SCAN+rVV10 was typically 35 to 45% narrower than by G₀W₀ in our tests."], "structure": {"cell": {"a": 7.521, "b": 8.781, "c": 11.745, "alpha": 98.36, "beta": 104.83, "gamma": 110.72}, "sites": [["N", "2i", 0.0483, 0.4179, 0.3204], ["N", "2i", 0.0463, 0.7116, 0.2731], ["N", "2i", 0.3353, 0.7726, 0.1109], ["H", "2i", -0.0204, 0.8173, 0.0635], ["H", "2i", 0.0754, 0.108, 0.7353], ["H", "2i", 0.0547, 0.6428, 0.9693], ["H", "2i", 0.0653, 0.9263, 0.5736], ["H", "2i", 0.0925, 0.0327, 0.138], ["H", "2i", 0.1821, 0.2518, 0.34], ["H", "2i", 0.212, 0.3394, 0.6788], ["H", "2i", 0.1877, 0.9691, 0.3389], ["H", "2i", 0.2592, 0.7515, 0.921], ["H", "2i", 0.2407, 0.5622, 0.9649], ["H", "2i", 0.3446, 0.8482, 0.5515], ["H", "2i", 0.3642, 0.5913, 0.6129], ["H", "2i", 0.3465, 1.0028, 0.075], ["H", "2i", 0.3618, 0.1147, 0.7793], ["H", "2i", 0.4029, 0.1028, 0.9336], ["H", "2i", 0.4201, 1.0055, 0.2301], ["H", "2i", 0.4274, 0.2973, 0.8978], ["Cd", "2i", 0.2859, 0.6069, 0.2539], ["C", "2i", 0.0582, 0.281, 0.3517], ["C", "2i", 0.0952, 0.3789, 0.6935], ["C", "2i", 0.0608, 0.8768, 0.2599], ["C", "2i", 0.0799, 0.8177, 0.601], ["C", "2i", 0.1, 0.5374, 0.6659], ["C", "2i", 0.1002, 0.9116, 0.1435], ["C", "2i", 0.2145, 0.6763, 0.9841], ["C", "2i", 0.2351, 0.7739, 0.5884], ["C", "2i", 0.2462, 0.631, 0.6216], ["C", "2i", 0.308, 0.9307, 0.1409], ["C", "2i", 0.4509, 0.1828, 0.874], ["Cl", "2i", 0.3534, 0.379, 0.1451], ["Cl", "2i", 0.4126, 0.2099, 0.5651]], "relaxed_in": "r²SCAN+rVV10", "starting_structure": "a measured one from the Crystallography Open Database"}, "values": {"filled_shells": {"N 2p": {"electrons_per_atom": 3.5, "centre_eV": -4.2, "lower_mark_eV": -8.8, "upper_mark_eV": -0.7}, "H 1s": {"electrons_per_atom": 0.7, "centre_eV": -5.25, "lower_mark_eV": -9.7, "upper_mark_eV": -2.4}, "Cd 4d": {"electrons_per_atom": 10.0, "centre_eV": -6.59, "lower_mark_eV": -7.1, "upper_mark_eV": -5.5}, "C 2p": {"electrons_per_atom": 2.9, "centre_eV": -5.07, "lower_mark_eV": -9.2, "upper_mark_eV": -2.0}, "Cl 3p": {"electrons_per_atom": 5.7, "centre_eV": -1.07, "lower_mark_eV": -2.4, "upper_mark_eV": -0.7}}, "shares_within_0.3_eV_of_the_valence_band_top_percent": {"N 2p": 48, "Cl 3p": 15, "H 1s": 15, "C 2p": 10, "Cd 4d": 5, "the rest": 7}, "shares_within_0.3_eV_of_the_conduction_band_bottom_percent": {"C 2p": 58, "N 2p": 34, "H 1s": 2, "Cl 3p": 1, "the rest": 4}, "shares_of_the_highest_filled_state_percent": {"N 2p": 50, "H 1s": 15, "C 2p": 12, "Cl 3p": 11, "Cd 4d": 5, "the rest": 8}, "shares_of_the_lowest_empty_state_percent": {"C 2p": 58, "N 2p": 34, "H 1s": 2, "Cl 3p": 1, "the rest": 5}}, "ground_state": {"method": "r²SCAN+rVV10", "program": "our DFT code", "energy_above_hull_meV_per_atom": 161, "magnetic_order": "none"}, "notes_on_the_results": {"notes": ["The remaining notes are on the crystal's structure and ground state.", "Its volume ends 6% smaller than in the measured structure from which it began. The calculation leaves out thermal and zero-point expansion."]}, "run_times": {"this_property": ["Our DFT code, r²SCAN+rVV10 single point with density of states (68 atoms, 48 k-points, 315-point k-mesh for the density of states): 5.8 min on 16 vCPUs (Intel Xeon)."]}}